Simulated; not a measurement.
{"formula": "CuPdO3", "space_group": "Cmmm", "property": "altermagnetism and spin splitting", "method": {"name": "r²SCAN+U (U = 3 eV on Cu)", "program": "dft", "known_error": "Its classing of a given order agreed with a second analysis for all 137 antiferromagnets in our tests, so it is as sure as the calculated order and structure."}, "notes": ["The remaining notes are on the crystal's structure and ground state.", "In our tests on ten oxides and oxychlorides of divalent Cu, the gap in r²SCAN with a U missed measured ones by 0.4 eV on average, and was from 1.0 too narrow to 0.4 too wide.", "r²SCAN+U can choose the wrong magnetic order, or give one to a crystal that really has none.", "Where Cu is beyond divalent, the gap and the moments can be false: r²SCAN with a U gave both to LaCuO₃, whose films are paramagnetic metals (Wang et al., arXiv:2504.07369, 2025)."], "values": {"is_altermagnet": false, "largest_spin_moment_within_a_sphere_μB": 0.7}, "structure": {"cell": {"a": 7.06, "b": 9.819, "c": 3.058}, "sites": [["Cu", "2a", 0, 0, 0], ["Cu", "2b", 0.5, 0, 0], ["Pd", "4f", 0.25, 0.25, 0.5], ["O", "4j", 0, 0.143, 0.5], ["O", "8p", 0.1962, 0.3723, 0]], "relaxed_in": "r²SCAN+U (U = 3 eV on Cu)", "starting_structure": "a calculated one from the Alexandria database"}, "ground_state": {"method": "r²SCAN+U", "program": "dft", "energy_above_hull_meV_per_atom": 0, "magnetic_order": "antiferromagnetic"}, "notes_on_the_results": {"notes": ["In the calculated order, spins are opposed in all of the Cu1–Cu1 pairs at 3.06 Å and in all of the Cu2–Cu2 pairs at 3.06 Å. An element's sites are numbered as they come in the structure. The real crystal's pattern can be another.", "It isn't an altermagnet, since a translation takes one spin's atoms to the other's, which makes the two spins' bands the same at every k-point. None of the orders that were searched is one."]}}